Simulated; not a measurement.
{"film": "amorphous In–Ge oxide (In:Ge = 5:1)", "defect": "an oxygen vacancy", "series": "Oxygen vacancies in amorphous In–Ge oxide (In:Ge = 5:1), from site to site", "method": "Plane-wave PAW DFT in our DFT code, at the one k-point (¼, ¼, ¼) and at the film's own fixed lattice. r²SCAN found the structures, with the middle of a smooth cutoff at 330 eV in the searches and then at 540 eV. HSE06, DD-PBE0 and HISS are single points at those structures, at 510 eV. DD-PBE0 has 1/ε∞ = 0.26 of exact exchange, by the film's calculated ε∞, and HISS is a double range-separated hybrid. An even number of electrons was relaxed without spin, and then tested for a lower magnetic state in r²SCAN, but in the hybrids only at saddles with a narrow gap. \"HSE06, relaxed\" is no single point, but has each structure converged again in HSE06. At each charge DFT relaxed starting structures about the site, and for a full shell that stayed there a learned potential proposed more. The lowest form at the site was taken, which needn't be the lowest in the cell. Where hops were searched, it then settled, step by step, into any lower minimum that it reaches with its electrons kept, either over less than 0.2 eV or, if that minimum is no hop away, by a way no higher than its lowest hop. Values are for the settled form unless they say otherwise. A vacancy lies at that O site of the perfect film which is left over when all O are matched to those by the least movement, so it can move while trapped electrons stay on some of the same metals. An ionised one often settles at another site, and its main level then includes that move. Annealing, which wasn't done, would let an ionised one find lower sites and the glass close up further about it, and so raise its levels. Where no other start held two electrons, some moved metals or an O by 1 to 3 Å to make room for them, and how fast such a form arises is unknown. A formation energy has the Fermi level at the conduction edge, counts O from ½O₂ and H from ½H₂ at rest, and has Kumagai and Oba's correction for a charge's images. A level (q/q′) is the Fermi level at which those charges tie. Levels are counted from the same method's conduction edge in the perfect cell, with its atoms at rest, so a negative one is in the gap and a positive one in the band. That edge is at Γ, from a 2×2×2 mesh. Electrons that spread over more than a quarter of the atoms are the band's, and give no value. Atoms' shares and charges, lengths and harmonic wavenumbers are r²SCAN's. A free energy adds the ideal gas and three modes for each atom that comes or goes, and no other change in the film's vibrations or edges. To see whether the glass itself had relaxed, each full shell's form was undone, with any missing O put back in the best of up to 25 holes. A form one hop away wasn't, and may include such a gain. It's the end of one of the lowest few hops, and others may end lower. A metal counts as bonded to O and to H within 2.65 and 2.45 Å for In and 2.35 and 2.1 Å for Ge. A bond to O is broken or made if it passes that by 0.15 Å on both sides. Coordinates are in Å from the O, the vacant site, the H or the middle of two H.", "film's_making": "The film is modelled by 6 cubic and periodic cells of 155 atoms, with no surface and no hydrogen of their own. They're fully oxidised (In at +3, Ge at +4), so no cation dopes them, and they have no carriers. A learned potential cooled each from a melt, at 30 K/ps from 1,900 to 700 K, at no pressure. Its cations began mixed at random, and cells so small can't show whether they would separate. 1 more of this film's cells was dropped for beginning to crystallise. r²SCAN relaxed the cells to zero pressure, though a cube keeps a shear stress, mostly of 1 to 2 GPa, and aged them: it put a vacancy (neutral, and +2) or a proton at each O, or a hydride beside each metal atom, relaxed, undid that and relaxed again, and kept forms that were over 0.04 eV lower with no O–O or metal–metal bond. A wider search can still find lower ones. A sputtered or ALD film isn't made so, and its structure may differ.", "known_errors": "A random sample of defects was repeated, across some tens of amorphous oxides of In or Sn with various other cations. At the same structures, 34 r²SCAN levels differed in VASP by 0.03 eV, and 70 formation energies by 0.05 (root mean squares; 2 and 4% of the gap). From each method's conduction edge, 136 levels lay on average 0.53 eV higher in r²SCAN than in the RPA with G₀W₀'s edge, and 0.38 higher in HSE06 (20 and 14% of G₀W₀'s gap). DD-PBE0's and HISS's differed from the RPA's by 2 and 4% of it (root mean squares), though their gaps are 19 and 23% wider. None of those was a one-electron level, or that of a hydroxyl's own search. The following tests are of the same methods in amorphous In–Ga–Zn oxides, and not in this film. At 34 sites r²SCAN's search was repeated with twice the effort and another seed. Of their 60 forms, 49 kept their energy within 0.05 eV. Seven came out lower, by up to 0.4 eV (about 30% of r²SCAN's gap), and four higher, by up to 0.75. Forms in five compositions were relaxed again in cells eight times as large, in r²SCAN at the lower cutoff and with no new search. Some bare vacancies then gave their electrons to the band, and fell by 0.4 to 1.5 eV (30% of r²SCAN's gap or more), so the small cell can hold forms that a film wouldn't. They were all three neutral ones whose filled level lay within 0.3 eV of the conduction edge, three of 13 from there to 0.7, and seven of nine at +1 within 0.6, but none of 13 deeper forms. With electrons kept at the defect, 39 levels moved by 0.05 eV (root mean square; 4% of that gap), and 81 formation energies by 0.06, but 20 others, in which more than five atoms move over 0.5 Å, by 0.18 (15%). Where the ionised vacancy barely stays at its site, how far it settles depends on the search. ", "lab_check": "Nothing that this method gives for defects in this film has been checked against measurements. Against six measured amorphous oxides with Sn or Mg, HSE06's gaps were on average 31% too narrow, and HISS's and DD-PBE0's 12 and 15% off (root mean squares). What follows is of the same method in oxides of In, Ga and Zn alone. We found no measured thermodynamic level or formation energy of this defect in an amorphous film, so those and their trends with composition are unchecked. In crystalline ZnO, each method makes the vacancy deep, with no stable +1 charge, as is observed. Its filled level's depth there was 32% (1.0 eV) less than its absorption peak's energy in HSE06, which misses our bar of 0.8 eV, and 9 to 11% less in DD-PBE0 and HISS. With no bar set, 53 neutral vacancies' filled levels in amorphous InGaZnO₄ were compared with the mean optical depths of states in two sorts of transistor, which were put down to vacancies only by comparison with DFT. On average HSE06's were 17 and 31% too shallow, DD-PBE0's 36 and 13% too deep, and HISS's within 15%. HSE06's gap of amorphous InGaZnO₄ is 21% under measured ones, and DD-PBE0's and HISS's are 8 to 9% over.", "cell": {"atoms": "In50 Ge10 O95", "side_Å": 12.77, "film's_density_g/cm³": 6.45}, "site": "cell 5, site 71 (In4), an O that was chosen at random, apart from its cell's others", "that_O_in_the_perfect_film": {"its_metals_(and_how_many_O_each_has)": "In at 2.14 Å (5 O), In at 2.18 Å (5 O), In at 2.21 Å (6 O), In at 2.27 Å (6 O)", "Bader_charge_e": -1.27, "electron's_potential_energy_over_the_mean_at_O_eV": 0.4, "atoms_within_3.5_Å_xyz": "O 0.00 0.00 0.00; In -1.72 -0.59 1.13; In -1.09 0.84 -1.69; In 1.87 -1.18 0.00; In 0.84 1.26 1.70; O 2.41 0.93 -0.27; O -1.27 1.53 1.74; O -2.76 0.22 -0.51; O 0.75 -2.49 1.16; O 0.28 -0.21 -3.01; O 2.18 -0.27 2.14; O -1.17 2.87 -0.89; O -0.96 -1.12 2.97; O 1.65 -2.41 -1.76"}, "cell's_gap_eV": {"r²SCAN": 1.22, "HSE06": 2.17, "DD-PBE0": 2.96, "HISS": 3.09, "HSE06, relaxed": 2.23}, "calculated_static_permittivity_in_the_correction": 15.0, "charges": [{"charge": "+2", "starting_structures": "27, of which 2 went to another place or bonding", "film's_change": {"furthest_move": "In by 0.98 Å", "move_over_0.5_Å": "2 In and 3 O", "bonds_broken": "1 In–O", "bonds_made": "5 In–O"}, "atoms_within_3.5_Å_xyz": "In -1.34 -0.83 1.16; O -2.18 0.04 -0.53; O 0.49 -1.97 0.97; In 2.08 -1.07 0.02; In -1.04 1.10 -1.98; O -0.90 1.51 1.77; O 2.34 0.89 -0.60; O 0.37 -0.28 -2.75; O 2.16 0.04 2.13; O -1.17 2.90 -0.82; In 1.09 1.88 2.46; O 1.73 -2.45 -1.65; O -0.96 -1.20 3.13", "formation_energy_eV": {"r²SCAN": 1.94, "HSE06": 2.02, "DD-PBE0": 2.74, "HISS": 3.11, "HSE06, relaxed": 2.1}, "of_which_the_images'_correction_in_r²SCAN_eV": 0.36, "a_lower_form_one_hop_away": {"hop": "the vacancy moves", "barrier_in_r²SCAN_eV": 0.36, "formation_energy_eV": {"r²SCAN": 1.42, "HSE06": 1.55, "DD-PBE0": 2.26, "HISS": 2.6, "HSE06, relaxed": 1.64}}}, {"charge": "+1", "starting_structures": "9, of which 3 gave electrons to the conduction band", "trapped_electrons": {"of_the_highest_filled_level": "Ge with 3 O has 34% (and gains 0.60 e)"}, "film's_change": {"furthest_move": "Ge by 2.70 Å", "move_over_0.5_Å": "1 Ge, 9 O and 6 In", "bonds_broken": "8 In–O and 3 Ge–O", "bonds_made": "9 In–O and 2 Ge–O"}, "trapped_electrons'_Kohn–Sham_level_eV": {"r²SCAN": -1.22, "HSE06": -1.96, "DD-PBE0": -2.74, "HISS": -2.83, "HSE06, relaxed": -1.91}, "formation_energy_eV": {"r²SCAN": 3.47, "HSE06": 3.59, "DD-PBE0": 3.97, "HISS": 4.43, "HSE06, relaxed": 3.64}, "of_which_the_images'_correction_in_r²SCAN_eV": 0.13}, {"charge": "0", "starting_structures": "80, of which 54 gave electrons to the conduction band and 7 went to another place or bonding", "trapped_electrons": {"of_the_highest_filled_level": "Ge with 3 O has 39% (and gains 1.04 e)"}, "film's_change": {"furthest_move": "Ge by 2.61 Å", "move_over_0.5_Å": "1 Ge, 9 O and 5 In", "bonds_broken": "7 In–O and 3 Ge–O", "bonds_made": "9 In–O and 2 Ge–O"}, "atoms_within_3.5_Å_xyz": "In -1.42 -0.85 1.20; O 0.51 -1.88 0.87; O -2.24 0.02 -0.56; O -0.79 1.43 1.64; In -1.01 1.12 -1.88; In 2.25 -1.04 0.05; O 0.72 0.02 -2.38; O 2.27 1.11 -0.08; In 1.30 1.67 2.01; O 2.33 -0.22 2.15; O -1.12 2.94 -0.83", "trapped_electrons'_Kohn–Sham_level_eV": {"r²SCAN": -0.59, "HSE06": -1.18, "DD-PBE0": -1.92, "HISS": -1.81, "HSE06, relaxed": -1.23}, "formation_energy_eV": {"r²SCAN": 3.16, "HSE06": 3.08, "DD-PBE0": 3.12, "HISS": 3.58, "HSE06, relaxed": 3.09}}], "level_(+2/0)_from_the_conduction_edge_eV": {"r²SCAN": 0.61, "HSE06": 0.53, "DD-PBE0": 0.19, "HISS": 0.24, "HSE06, relaxed": 0.49}, "that_level_with_the_lower_forms_one_hop_away_eV": {"r²SCAN": 0.87, "HSE06": 0.76, "DD-PBE0": 0.43, "HISS": 0.49, "HSE06, relaxed": 0.73}, "stable_charge_at_the_conduction_edge,_before_any_hop": {"r²SCAN": "+2", "HSE06": "+2", "DD-PBE0": "+2", "HISS": "+2", "HSE06, relaxed": "+2"}, "those_methods_agree_on_it": true, "levels_with_every_charge_at_the_chosen_site_eV": {"(+2/+1)": {"r²SCAN": 1.53, "HSE06": 1.56, "DD-PBE0": 1.23, "HISS": 1.32, "HSE06, relaxed": 1.54}, "(+1/0)": {"r²SCAN": -0.32, "HSE06": -0.51, "DD-PBE0": -0.85, "HISS": -0.85, "HSE06, relaxed": -0.55}}, "correlation_energy_U_there,_the_second_electron's_level_less_the_first's_eV": {"r²SCAN": -1.84, "HSE06": -2.07, "DD-PBE0": -2.08, "HISS": -2.17, "HSE06, relaxed": -2.09}, "notes": ["At charge 0, the first starts gave no form, so further ones moved metals or an O by 1 to 3 Å, and how fast this one arises is unknown.", "At charge 0, a start in which the vacancy went to another site lay 0.8 eV lower in the search.", "At charge 0, the film doesn't go back once the defect is undone, but in r²SCAN stays 0.34 eV over where it began."], "note_on_the_runs": "A run of rough relaxations has up to four, with the time of all and the steps of the longest.", "run_times": ["rough r²SCAN relaxations of a search, in our DFT code, 67 runs (154 to 155 atoms): 59 to 3,223 s each on 4 vCPUs (AMD EPYC, AMD EPYC 9755, Intel Xeon).", "relaxations with a learned potential, and not DFT, 2 runs (154 atoms): 6 to 9 s each on one shared H100.", "r²SCAN relaxation and single point, in our DFT code, 6 runs (154 to 155 atoms): 191 to 498 s each on 8 vCPUs (AMD EPYC 9755, Intel Xeon).", "single points in HSE06, DD-PBE0, HISS, with the search for lower states, in our DFT code, 4 runs (154 to 155 atoms): 37 to 99 s each on one H100.", "HSE06 relaxation and single point, in our DFT code, 4 runs (154 to 155 atoms): 21 to 45 s each on one H100.", "the molecule O₂ in each method, in our DFT code (2 atoms): 46 s on one H200.", "r²SCAN force constants by finite differences, in our DFT code (155 atoms): 226 s on 8 vCPUs (AMD EPYC 9755).", "single points in r²SCAN, HSE06, DD-PBE0, HISS, with the search for lower states, in our DFT code (155 atoms): 113 s on one H100.", "single points in HSE06, with the search for lower states, in our DFT code (155 atoms): 34 s on one H100."]}